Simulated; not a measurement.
{"material": "amorphous B₀.₇Ga₀.₃O₁.₅ on monolayer MoS₂", "family": "amorphous insulators on monolayer channels", "design": {"channel": "MoS2", "host": "B", "guest": "Ga", "share": 0.3, "nitrogen": 0}, "what": "one cell of amorphous B₀.₇Ga₀.₃O₁.₅", "formula": "Ga15B35O75", "method": "Quenched from the melt with the learned potential PET-MAD, which also gave the vibrations, and relaxed with its cell in r²SCAN (our DFT code). The gap with vibrations is from one snapshot, so its difference from the gap at rest is noisy. A gap is at Γ. It passes over one filled level for every 20 anions, and up to as many empty ones that are spread over fewer than ten atoms. The optical permittivity is from r²SCAN in VASP.", "check_against_measurements": {"summary": "This method failed its check, against 20 barriers for holes by photoemission on MoS₂ and WS₂ of one or more layers. A change of insulator was 1.31 eV off (root mean square), where 0.5 was allowed and predicting no change gives 1.28. The values were 1.0 eV off, and the worst, one each of TiO₂ and ZnO, 2.5 eV. Three changes of channel on silica were 0.95 eV off, against 0.57. Six conduction edges by internal photoemission were from 0.4 eV too low to 1.4 eV too high. These figures are from before hydrogen was tethered to the anions in the melt. The channel's gap, which the barrier for electrons subtracts, is unchecked, as are the density, the permittivity and the bonds.", "properties": {}}, "caveats": ["By our own rule, a cell is partly crystallised if its cations' strongest Bragg peak is over half a perfect crystal's. Glassy ones have 0.15 to 0.4 of it, and some lie between.", "The hybrid's gaps of these glasses can miss those of real films by about 2 eV either way. Silica's is 9.9 eV against a measured 8.9 (Afanas'ev and Stesmans, 2000)."], "quench_ps": 13.8, "partly_crystallised": false, "density_g_cm3": 2.447, "optical_permittivity_zz": 2.29, "gap_ev": {"r2scan": 4.473, "hse06": 5.696, "dielectric_dependent_pbe0": 8.441, "dielectric_dependent_pbe0_with_vibrations": 7.989}, "cations": {"B": {"anions_around": 2.971, "median_bond_angstrom": 1.367}, "Ga": {"anions_around": 4.267, "median_bond_angstrom": 1.868}}, "largest_force_left_ev_angstrom": 0.029, "structure_from_learned_potential": {"lattice_angstrom": [[12.192, 0.0, 0.0], [0.0, 12.192, 0.0], [0.0, 0.0, 12.192]], "sites_fractional": [["B", 0.4854, 0.7432, 0.4475], ["O", 0.6728, 0.7402, 0.6176], ["O", 0.9096, 0.1374, 0.8765], ["O", 0.6301, 0.7137, 0.2801], ["B", 0.4862, 0.4621, 0.0298], ["B", 0.0278, 0.9197, 0.3709], ["O", 0.018, 0.8087, 0.3847], ["Ga", 0.5767, 0.4197, 0.5949], ["B", 0.2258, 0.5232, 0.4822], ["B", 0.0411, 0.1826, 0.6191], ["Ga", 0.3502, 0.8941, 0.5627], ["O", 0.1519, 0.15, 0.1631], ["O", 0.4146, 0.0586, 0.3113], ["O", 0.3024, 0.9733, 0.4507], ["O", 0.025, 0.1789, 0.7281], ["B", 0.2957, 0.5661, 0.6595], ["B", 0.6724, 0.0545, 0.0919], ["O", 0.0731, 0.4285, 0.8063], ["B", 0.664, 0.0038, 0.7533], ["B", 0.9094, 0.704, 0.6644], ["O", 0.4323, 0.0594, 0.8579], ["Ga", 0.9442, 0.8531, 0.9682], ["O", 0.0566, 0.1662, 0.9994], ["O", 0.5097, 0.2909, 0.184], ["O", 0.4238, 0.3645, 0.0213], ["O", 0.4819, 0.5365, 0.9521], ["O", 0.6342, 0.1167, 0.3129], ["Ga", 0.9257, 0.2874, 0.2838], ["O", 0.3775, 0.6011, 0.7251], ["O", 0.8136, 0.1922, 0.3161], ["Ga", 0.4173, 0.6467, 0.8755], ["O", 0.3353, 0.7083, 0.9908], ["O", 0.9775, 0.7889, 0.1947], ["B", 0.7405, 0.8178, 0.6636], ["O", 0.7136, 0.433, 0.5317], ["O", 0.2251, 0.1021, 0.335], ["O", 0.3721, 0.2104, 0.4982], ["O", 0.4482, 0.3855, 0.5237], ["O", 0.5028, 0.748, 0.8081], ["B", 0.2123, 0.8813, 0.7435], ["Ga", 0.2665, 0.2901, 0.5673], ["O", 0.5093, 0.8046, 0.1598], ["O", 0.0142, 0.9661, 0.2675], ["Ga", 0.5041, 0.132, 0.2235], ["B", 0.0035, 0.7428, 0.2948], ["B", 0.7329, 0.1493, 0.2592], ["Ga", 0.4195, 0.054, 0.0051], ["B", 0.9925, 0.8998, 0.1784], ["B", 0.2181, 0.1793, 0.245], ["Ga", 0.5261, 0.6917, 0.6736], ["O", 0.7324, 0.6027, 0.4084], ["O", 0.1206, 0.8486, 0.7992], ["O", 0.7269, 0.974, 0.0402], ["O", 0.7743, 0.0916, 0.5145], ["O", 0.2148, 0.406, 0.4772], ["O", 0.2745, 0.9595, 0.7995], ["B", 0.1747, 0.5144, 0.9877], ["O", 0.103, 0.4689, 0.2722], ["O", 0.6826, 0.0207, 0.8612], ["B", 0.0451, 0.7646, 0.7976], ["B", 0.5692, 0.3942, 0.2038], ["O", 0.7326, 0.1314, 0.1479], ["O", 0.2416, 0.8397, 0.6461], ["O", 0.6928, 0.913, 0.6964], ["O", 0.9555, 0.1618, 0.5476], ["B", 0.8521, 0.1208, 0.5833], ["B", 0.0628, 0.1944, 0.1084], ["O", 0.8224, 0.8885, 0.8959], ["B", 0.6401, 0.6559, 0.3744], ["B", 0.0921, 0.5619, 0.3299], ["O", 0.5707, 0.2429, 0.4996], ["O", 0.4675, 0.798, 0.3521], ["O", 0.5525, 0.6531, 0.4473], ["O", 0.3199, 0.3083, 0.7111], ["Ga", 0.1651, 0.3558, 0.3361], ["O", 0.095, 0.4363, 0.9999], ["Ga", 0.6357, 0.1121, 0.4689], ["O", 0.2138, 0.5398, 0.8841], ["B", 0.5228, 0.0278, 0.6309], ["B", 0.4364, 0.2816, 0.0922], ["O", 0.5972, 0.5575, 0.6521], ["Ga", 0.0932, 0.1211, 0.4271], ["Ga", 0.7445, 0.4441, 0.3815], ["O", 0.162, 0.5857, 0.418], ["O", 0.1423, 0.1941, 0.5674], ["B", 0.3225, 0.0441, 0.3695], ["O", 0.2669, 0.2779, 0.2609], ["B", 0.2717, 0.6645, 0.0774], ["B", 0.9229, 0.1425, 0.767], ["O", 0.0565, 0.2515, 0.3648], ["B", 0.5339, 0.7724, 0.2606], ["O", 0.9834, 0.2565, 0.1513], ["B", 0.0431, 0.3944, 0.9095], ["O", 0.5586, 0.0599, 0.0968], ["O", 0.1993, 0.5165, 0.6927], ["O", 0.9632, 0.3173, 0.9161], ["O", 0.5242, 0.3448, 0.7297], ["B", 0.9767, 0.208, 0.9353], ["O", 0.272, 0.7279, 0.1679], ["O", 0.8507, 0.8021, 0.6714], ["B", 0.464, 0.2756, 0.5013], ["O", 0.0523, 0.9848, 0.4565], ["O", 0.8686, 0.6105, 0.6227], ["O", 0.4468, 0.7747, 0.5489], ["O", 0.5374, 0.0112, 0.5238], ["Ga", 0.3715, 0.8241, 0.109], ["O", 0.5947, 0.0769, 0.7005], ["O", 0.5519, 0.4709, 0.1238], ["O", 0.3341, 0.9553, 0.0653], ["B", 0.3755, 0.0018, 0.7837], ["O", 0.9852, 0.9409, 0.0764], ["O", 0.4214, 0.9876, 0.6744], ["B", 0.7462, 0.9594, 0.9306], ["O", 0.8421, 0.112, 0.6962], ["O", 0.9995, 0.7389, 0.8972], ["O", 0.6291, 0.4021, 0.293], ["O", 0.8771, 0.4159, 0.3325], ["B", 0.1614, 0.496, 0.7943], ["O", 0.3039, 0.5703, 0.5471], ["Ga", 0.7298, 0.5921, 0.5738], ["B", 0.4231, 0.327, 0.7216], ["O", 0.3925, 0.1802, 0.0882], ["O", 0.0142, 0.6338, 0.2985], ["O", 0.2158, 0.5673, 0.0751], ["O", 0.0152, 0.7085, 0.7055]]}, "structure_after_r2scan": {"lattice_angstrom": [[11.724, 0.13, -0.268], [0.13, 12.675, 0.293], [-0.268, 0.293, 11.998]], "sites_fractional": [["B", 0.4789, 0.7482, 0.4505], ["O", 0.6774, 0.7283, 0.6307], ["O", 0.88, 0.1943, 0.8557], ["O", 0.6257, 0.7086, 0.2876], ["B", 0.4709, 0.463, 0.0359], ["B", 0.0453, 0.927, 0.3284], ["O", 0.0493, 0.818, 0.3425], ["Ga", 0.5796, 0.4194, 0.6242], ["B", 0.2368, 0.5147, 0.4756], ["B", 0.0519, 0.178, 0.6176], ["Ga", 0.3466, 0.8997, 0.5621], ["O", 0.1416, 0.1789, 0.1508], ["O", 0.4178, 0.0584, 0.3112], ["O", 0.2945, 0.9848, 0.4492], ["O", 0.0231, 0.1985, 0.7218], ["B", 0.2996, 0.5624, 0.6591], ["B", 0.6837, 0.031, 0.1037], ["O", 0.0632, 0.4428, 0.8031], ["B", 0.6732, 0.9747, 0.7672], ["B", 0.9245, 0.6846, 0.6794], ["O", 0.4311, 0.064, 0.8529], ["Ga", 0.9461, 0.8115, 0.9824], ["O", 0.0342, 0.2128, 0.9852], ["O", 0.5134, 0.289, 0.1874], ["O", 0.4198, 0.3646, 0.0176], ["O", 0.4613, 0.5389, 0.9577], ["O", 0.6405, 0.1078, 0.3109], ["Ga", 0.9156, 0.2999, 0.2834], ["O", 0.3734, 0.6135, 0.7255], ["O", 0.8158, 0.1955, 0.3151], ["Ga", 0.4084, 0.6564, 0.8807], ["O", 0.3266, 0.7246, 0.9887], ["O", 0.9905, 0.8024, 0.1533], ["B", 0.7496, 0.7988, 0.6788], ["O", 0.7175, 0.4284, 0.5581], ["O", 0.2233, 0.1153, 0.325], ["O", 0.3842, 0.2068, 0.5011], ["O", 0.4615, 0.368, 0.5413], ["O", 0.5038, 0.7473, 0.8133], ["B", 0.22, 0.8699, 0.7511], ["Ga", 0.2786, 0.2852, 0.5686], ["O", 0.5034, 0.8037, 0.1562], ["O", 0.0349, 0.9732, 0.2209], ["Ga", 0.5059, 0.1284, 0.2189], ["B", 0.029, 0.7534, 0.2567], ["B", 0.7436, 0.1365, 0.2606], ["Ga", 0.424, 0.0593, 0.0023], ["B", 0.0105, 0.9137, 0.1324], ["B", 0.2134, 0.1969, 0.237], ["Ga", 0.5237, 0.6885, 0.681], ["O", 0.7254, 0.5924, 0.4257], ["O", 0.1422, 0.8205, 0.8158], ["O", 0.7283, 0.9411, 0.0665], ["O", 0.7883, 0.0624, 0.5052], ["O", 0.222, 0.4034, 0.4753], ["O", 0.2831, 0.9443, 0.8086], ["B", 0.1438, 0.552, 0.9804], ["O", 0.0918, 0.4713, 0.2659], ["O", 0.6892, 0.9817, 0.879], ["B", 0.065, 0.7416, 0.8098], ["B", 0.5558, 0.3924, 0.2182], ["O", 0.7563, 0.0978, 0.1571], ["O", 0.2342, 0.8487, 0.6445], ["O", 0.705, 0.8925, 0.7074], ["O", 0.9726, 0.1335, 0.5447], ["B", 0.8632, 0.0994, 0.5774], ["B", 0.0467, 0.2287, 0.0976], ["O", 0.7989, 0.8242, 0.9369], ["B", 0.633, 0.6517, 0.386], ["B", 0.1004, 0.5658, 0.3109], ["O", 0.5901, 0.2302, 0.5005], ["O", 0.4623, 0.802, 0.3502], ["O", 0.5432, 0.6564, 0.4573], ["O", 0.3242, 0.2949, 0.7201], ["Ga", 0.1602, 0.3593, 0.3345], ["O", 0.0535, 0.4868, 0.9926], ["Ga", 0.6415, 0.1, 0.4685], ["O", 0.1981, 0.5607, 0.8797], ["B", 0.5291, 0.0176, 0.6357], ["B", 0.4394, 0.2826, 0.0907], ["O", 0.595, 0.5545, 0.6678], ["Ga", 0.0892, 0.1216, 0.4205], ["Ga", 0.7331, 0.4386, 0.4032], ["O", 0.1768, 0.5805, 0.4017], ["O", 0.1543, 0.1904, 0.5676], ["B", 0.3206, 0.0517, 0.3646], ["O", 0.2653, 0.2891, 0.2567], ["B", 0.2506, 0.6908, 0.0704], ["B", 0.9154, 0.1672, 0.7567], ["O", 0.0536, 0.2569, 0.3663], ["B", 0.529, 0.7722, 0.2611], ["O", 0.9678, 0.2865, 0.1459], ["B", 0.0128, 0.4325, 0.9042], ["O", 0.5674, 0.0561, 0.0969], ["O", 0.2072, 0.5066, 0.6933], ["O", 0.9255, 0.364, 0.9121], ["O", 0.5299, 0.3441, 0.7588], ["B", 0.9466, 0.258, 0.9208], ["O", 0.2474, 0.7553, 0.1568], ["O", 0.8644, 0.7793, 0.6911], ["B", 0.4818, 0.2652, 0.5092], ["O", 0.0491, 0.9871, 0.4171], ["O", 0.8795, 0.5973, 0.6385], ["O", 0.4423, 0.7804, 0.5508], ["O", 0.5405, 0.0058, 0.5273], ["Ga", 0.361, 0.8381, 0.1017], ["O", 0.6074, 0.0536, 0.7105], ["O", 0.5306, 0.471, 0.1381], ["O", 0.3311, 0.9716, 0.0668], ["B", 0.3782, 0.9972, 0.7852], ["O", 0.9978, 0.9409, 0.0241], ["O", 0.4226, 0.9834, 0.6765], ["B", 0.7397, 0.9117, 0.959], ["O", 0.8454, 0.111, 0.6886], ["O", 0.0127, 0.7128, 0.9059], ["O", 0.6089, 0.4021, 0.3158], ["O", 0.8654, 0.4152, 0.345], ["B", 0.1548, 0.5056, 0.7913], ["O", 0.3154, 0.5574, 0.5468], ["Ga", 0.7324, 0.5835, 0.5913], ["B", 0.4275, 0.3181, 0.7427], ["O", 0.4009, 0.1827, 0.0838], ["O", 0.0355, 0.6479, 0.2644], ["O", 0.1863, 0.6026, 0.0688], ["O", 0.0383, 0.6875, 0.7157]]}, "run_times": ["r²SCAN and HSE06 on the channel in our DFT code, 2 runs (3 to 12 atoms): 8 to 30 s each on 16 vCPUs (AMD EPYC, Intel Xeon).", "melt, quench and vibrations of the glass with PET-MAD, 6 runs (125 atoms): 2,180 to 3,093 s each on 4 vCPUs (AMD EPYC).", "r²SCAN relaxation of the glass in our DFT code, 6 runs (125 atoms): 155 to 1,099 s each on 16 vCPUs (AMD EPYC, Intel Xeon).", "levels of the glass in our DFT code, once with HSE06 and twice with dielectric-dependent PBE0, 6 runs (125 atoms): 284 to 524 s each on 16 vCPUs (AMD EPYC).", "melt and quench of the film with PET-MAD, 16 runs (152 atoms): 1,976 to 7,142 s each on 4 vCPUs (AMD EPYC).", "relaxation of the sheet on the film with PET-MAD and D3, 16 runs (188 atoms): 478 to 788 s each on 4 vCPUs (AMD EPYC, Intel Xeon).", "r²SCAN+rVV10 relaxation of the stack in our DFT code, 16 runs (188 atoms): 61 to 130 s each on 16 vCPUs (AMD EPYC)."]}